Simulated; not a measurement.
{"formula": "Ti5Os2", "space_group": "R-3m", "property": "relaxed structure and formation energy", "method": {"name": "r²SCAN", "program": "dft", "known_error": "On alloys and other crystals with few anions or none in our tests, it missed measured formation enthalpies by 0.05 eV per atom and volumes by 1.5% on average. Its competing phases and elements may have used any of our builds. Put on one zero, their energies agreed within 0.13 meV per atom in nine of ten, but about one magnetic run in fifty ended in another state."}, "notes": ["A learned potential took the relaxation's first steps, and DFT finished it. No distortion of lower symmetry was looked for, except any that an order of spins or orbitals brings, so the crystal may be unstable against one.", "The values with spin–orbit coupling rest on a further run, with no atom moved. All the others leave it out.", "The hull is built from a list of measured and predicted phases of these elements, in the same method. Most of those were relaxed by a learned potential and then loosely by DFT, which in a few left the potential's cell as it was.", "In our tests the cohesive energies of 22 transition metals missed by 0.4 eV per atom on average, and a compound carries its elements' errors in proportion.", "The states at the Fermi level are averaged over about 0.1 eV.", "A label such as Ti1 counts that element's sites, in the structure's order.", "The formation energy is relative to ω-Ti (lower in r²SCAN than its usual form) and hcp Os.", "Our list of phases has no other structure of this formula, so none was compared."], "structure": {"cell": {"a": 4.416, "c": 19.259}, "sites": [["Ti", "3a", 0, 0, 0], ["Ti", "6c", 0, 0, 0.1541], ["Ti", "6c", 0, 0, 0.4251], ["Os", "6c", 0, 0, 0.286]], "relaxed_in": "r²SCAN", "before_relaxation": {"source": "a guess, made by putting other elements into another crystal's structure, and relaxing or resizing it with learned potentials", "space_group": "R-3m", "cell": {"a": 4.441, "c": 19.237}, "sites": [["Ti", "3a", 0, 0, 0], ["Ti", "6c", 0, 0, 0.1539], ["Ti", "6c", 0, 0, 0.4238], ["Os", "6c", 0, 0, 0.2852]]}}, "values": {"formation_energy_eV_per_atom": -0.506, "energy_above_hull_meV_per_atom": 0, "cohesive_energy_eV_per_atom": 6.17, "band_gap_eV": 0.0, "states_at_fermi_level_per_eV_per_atom": 0.68, "unenhanced_sommerfeld_coefficient_mJ_per_K2_per_mol_of_atoms": 1.61, "density_g_per_cm3": 9.49, "volume_Å3_per_atom": 15.49, "magnetic_order": "none", "formation_energy_with_spin_orbit_eV_per_atom": -0.502, "band_gap_with_spin_orbit_eV": 0.0, "states_at_fermi_level_with_spin_orbit_per_eV_per_atom": 0.69, "dimensions_of_bonding": 3, "is_polar": false, "nearest_neighbours_Å": {"Ti–Os": 2.54}, "neighbours": {"Ti1": "6 Os at 2.71 Å and 8 Ti (2 at 2.97 and 6 at 3.10 Å)", "Ti2": "4 Os (1 at 2.54 and 3 at 3.28 Å) and 10 Ti at 2.59 to 3.06 Å", "Ti3": "4 Os (1 at 2.68 and 3 at 2.69 Å) and 10 Ti at 2.82 to 3.10 Å", "Os": "11 Ti (8 at 2.54 to 2.71 and 3 at 3.28 Å) and 3 Os at 3.13 Å"}, "lowest_mixture_of_other_formulas": [{"formula": "Ti3Os", "space_group": "Immm", "share_of_atoms": 0.571, "formation_energy_eV_per_atom": -0.439, "structure_is_from": "Alexandria"}, {"formula": "Ti2Os", "space_group": "Cmcm", "share_of_atoms": 0.429, "formation_energy_eV_per_atom": -0.568, "structure_is_from": "OQMD"}], "energy_above_that_mixture_meV_per_atom": -12}, "notes_on_the_results": {"notes": ["The relaxed crystal is itself among the listed phases, one built by analogy with a form of Tc₅Os₂.", "No lower state came from starting with parallel or opposed spins."]}, "run_times": {"relaxation_and_ground_state": ["The learned potential PET-MAD, first guess at the structure, which DFT may not use (7 atoms): 7 s on 4 vCPUs (AMD EPYC).", "r²SCAN single point, 12 runs: from 6 s (7 atoms, 320 k-points, light settings) to 20 s (14 atoms, 169 k-points, spin-polarised, light settings) on 4 vCPUs, summing to 2.5 min.", "r²SCAN single point (14 atoms, 196 k-points, spin-polarised, light settings): 21 s on 16 vCPUs (Intel Xeon).", "r²SCAN relaxation (7 atoms, 392 k-points, 6 steps): 14 s on 4 vCPUs (Intel Xeon).", "r²SCAN single point with band energies (7 atoms, 450 k-points, bands at 213 k-points): 18 s on 4 vCPUs (Intel Xeon).", "r²SCAN single point with density of states (7 atoms, 196 k-points, 1,568-point k-mesh for the density of states): 8 s on 4 vCPUs (AMD EPYC).", "r²SCAN+SOC single point with density of states (7 atoms, 196 k-points, 1,568-point k-mesh for the density of states): 19 s on 16 vCPUs (Intel Xeon).", "Together these used 24 vCPU-minutes."]}}